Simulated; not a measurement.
{"step": "SiF4* → SiF3* + F*", "face": "CoSi₂(110)", "about": "Part of a network of reactions for the thermal atomic layer deposition of CoSi2 on itself. The slab was cut from the crystal at rev-vdW-DF2's lattice (a = 5.349 Å), and is 7.6 Å thick, with its lowest 60% of atoms held and Co and Si outermost. In rev-vdW-DF2 its surface energy is 16% above that of the lowest face that was tried, (111), at chemical potentials midway between those of the film's equilibria with its two neighbouring solids. In rev-vdW-DF2's tests of this slab with Cl, CO and an adatom, a finer k-mesh than the energies' moved an energy of adsorption by up to 0.03 eV (1.8%), a wider cell (where the site was the same) by 0.02 eV (1.3%), and more held layers by 0.03 eV (1.8%), where the percentages are of those energies' mean size.", "method": "Plane-wave PAW DFT in our DFT code. rev-vdW-DF2 made the structures and vibrations, from starts that learned potentials proposed, and r²SCAN+rVV10, optB88-vdW and RPBE are single points on those structures. optB88-vdW is close kin to rev-vdW-DF2, so their agreement shows little, and RPBE has no dispersion, so it binds large fragments too weakly. A star marks what is adsorbed. Each fragment is alone in its cell on a clean face, where a film that grows is crowded and rough. Energies are electronic, with no zero-point energy unless they say so. The slab is Co30Si60, with its lowest 54 atoms held, in a cell of 1.21 nm² by 25 Å, with a dipole correction. Its k-mesh is 2×2 shifted for structures and 3×3 shifted for energies, which are extrapolated from a Gaussian smearing of 0.2 eV. Each energy had a search for lower electronic states. rev-vdW-DF2's also tested for a magnet, and the other methods have spin only where it found one. Wavenumbers are with the slab held still, so by the reduced mass the stretch of a bond to one of its atoms is too low, by up to about half where that atom is much the lighter. Reactants and products are each at their lowest found, and apart, from runs that aren't among those timed here. For a metal complex that any cycle doses, a whole silane, H2, O2, O3 and N2O, that is only among the forms in which it lands from the gas. Free molecules and solids were relaxed in rev-vdW-DF2 too, in cells and meshes of their own, and each method has one cutoff for them and the slab. Atoms count as bonded within 1.22 times the sum of their covalent radii plus 0.1 Å, and hollows of different stacking aren't told apart.", "search": "The learned potential PET-MAD began 18 scans and 40 guesses with the bonds half made, and refined the lowest. Another learned potential climbed from 32 copies of the lowest tops. DFT tried 3 of the lowest paths, and a lower one may exist. Moves between sites and conformers are taken to be faster than the step. One calculator jumped between all these structures, which is the likely cause of any warning on its trajectory's energy.", "known_errors": ["Against 15 barriers of small molecules on Ru, Rh, Ir and NiAl, derived from measurements (three are those of functionals that match molecular beams, one of them RPBE), the mean absolute error was 0.41 eV (46% of the mean size) in rev-vdW-DF2, 0.50 (55%) in r²SCAN+rVV10, 0.35 (39%) in optB88-vdW and 0.16 (18%) in RPBE. On average rev-vdW-DF2 put the 7 from the gas 0.56 eV (77%) too low, the 5 splittings on the surface 0.29 eV (31%) too low and the 3 recombinations 0.28 eV (22%) too high. In rev-vdW-DF2, 29 differences between them of over 0.2 eV (0.87 on average) were 58% off, and 86% had the right sign. So rev-vdW-DF2 missed our pass mark (0.2 eV and 25%, with differences under 50% off and 85% right in sign). RPBE met it. Trends between faces are barely tested. No measured case had a halogen, a precursor or a large ligand, or was on Mo or a silicide.", "A random 162 steps were searched again on PET-MAD alone, about three times as hard and from another seed. In rev-vdW-DF2 its top was over 0.1 eV lower (about 14% of a typical barrier) in 24, and that much higher in 11. Only 10 of the lower ones were converged saddles that lead to the products, and those were at most 0.5 eV lower.", "As a test of the program alone, VASP made r²SCAN+rVV10 single points on the same structures for 1099 steps of smaller fragments without spin. Its barriers differed from our DFT code's by a mean 0.004 eV (0.6% of their mean size), and by at most 0.03."], "outcome": "The top is a saddle that was converged on DFT's forces, with a negative curvature along its mode. DFT relaxations from its two sides gave the structures before and after it. Those could stop at 0.05 eV/Å, so either may be a shelf and no true minimum.", "top_above_the_reactants_eV": {"rev-vdW-DF2": 0.88, "r²SCAN+rVV10": 0.86, "optB88-vdW": 0.91, "RPBE": 1.24, "range": "0.38 eV, 39% of their mean size (0.05 eV without RPBE)"}, "top_above_the_free_molecule_eV": {"rev-vdW-DF2": 0.66, "r²SCAN+rVV10": 0.55, "optB88-vdW": 0.62, "RPBE": 1.31, "range": "0.76 eV, 97% of their mean size (0.11 eV without RPBE)", "signs": "agree"}, "reaction_energy_eV": {"rev-vdW-DF2": -0.43, "r²SCAN+rVV10": -0.48, "optB88-vdW": -0.41, "RPBE": -0.12, "range": "0.36 eV, 100% of their mean size (0.07 eV without RPBE)", "signs": "agree"}, "rates": {"about": "By transition-state theory, at kT/h over the highest in free energy of the top and the two sides, with no tunnelling, diffusion or count of equivalent paths. Where two fragments meet, a constant is per site, and is to be multiplied by both coverages. The adsorbate's atoms vibrate harmonically on a rigid slab, with imaginary modes and those under 50 cm⁻¹ raised to that, which understates the entropy of what is loosely bound.", "°C": [200, 300, 400], "forward": {"rev-vdW-DF2_zero_point_change_to_the_top_eV": -0.04, "rev-vdW-DF2_prefactor_over_the_top_at_300_°C_per_s": "3.7e+11", "log10_rate_constant_per_s": {"rev-vdW-DF2": [2.6, 4.2, 5.3], "r²SCAN+rVV10": [2.9, 4.4, 5.5], "optB88-vdW": [2.3, 3.9, 5.1], "RPBE": [-1.2, 1.0, 2.6], "range": [4.1, 3.4, 2.9], "range_without_RPBE": [0.6, 0.5, 0.4]}}, "backward": {"rev-vdW-DF2_zero_point_change_to_the_top_eV": 0.0, "rev-vdW-DF2_prefactor_over_the_top_at_300_°C_per_s": "1.7e+12", "log10_rate_constant_per_s": {"rev-vdW-DF2": [-1.6, 0.8, 2.5], "r²SCAN+rVV10": [-1.9, 0.5, 2.3], "optB88-vdW": [-1.8, 0.7, 2.4], "RPBE": [-2.2, 0.3, 2.1], "range": [0.6, 0.5, 0.4], "range_without_RPBE": [0.3, 0.3, 0.2]}}, "from_the_gas": {"about": "Of an ideal gas that is trapped at every collision, and then either leaves or takes this step, on 15 sites a nm².", "collisions_per_site_and_s_at_10_Pa": [7900.0, 7200.0, 6600.0], "log10_chance_per_collision": {"rev-vdW-DF2": [-10.4, -9.0, -8.0], "r²SCAN+rVV10": [-9.2, -8.0, -7.2], "optB88-vdW": [-9.9, -8.6, -7.7], "RPBE": [-17.3, -14.7, -12.9], "range": [8.1, 6.7, 5.7], "range_without_RPBE": [1.2, 1.0, 0.8]}}}, "in_rev-vdW-DF2": {"apart": {"SiF4*": "no bond to the slab", "F*": "F to 1 Si", "SiF3*": "Si to 1 Co"}, "along_the_path": {"before": {"eV_against_the_top_on_the_structures_mesh": -0.85, "parting_Si2–F4_Å": 1.57, "bonded": "no bond to the slab"}, "top": {"eV_against_the_top_on_the_structures_mesh": 0.0, "parting_Si2–F4_Å": 1.72, "bonded": "Si to 1 Co and 1 Si"}, "after": {"eV_against_the_top_on_the_structures_mesh": -1.25, "parting_Si2–F4_Å": 3.08, "bonded": "Si to 1 Co; F to 1 Si"}}, "at_the_top": {"bonds_to_the_slab_Å": {"Si2–Co(s)": [2.48], "Si2–Si(s)": [2.82]}, "own_bonds_Å": {"F1–Si2": 1.6, "Si2–F3": 1.68, "Si2–F4": 1.72, "Si2–F5": 1.6}, "bader_charge_e": -0.51, "bader_charges_e": {"F1": -0.84, "Si2": 2.87, "F3": -0.83, "F4": -0.86, "F5": -0.85}, "work_function_eV": {"clean": 5.09, "with_it": 5.78}, "d_band_centre_of_the_bonded_atoms_when_clean_eV": -1.17, "largest_move_of_a_slab_atom_Å": 0.21, "wavenumbers_cm-1": "72i 41 58 72 86 109 211 306 322 346 409 514 702 789 904", "structure_Å": "F1 0.00 0.00 3.32; Si2 -0.86 0.93 2.34; F3 0.25 2.19 2.33; F4 -1.86 -0.38 1.83; F5 -2.04 1.70 3.10; Co(s) -0.05 1.73 0.14; Si(s) -0.51 -0.46 -0.09"}}, "notes": ["SiF4* is taken as it lands from the gas, with no full bond from its Si to the slab. A form with one may be much lower, and may be the one in which it lands on another face."], "run_times": ["a search for a fragment's poses with the learned potential PET-MAD (95 atoms): 962 s on 16 vCPUs (Intel Xeon).", "a search for a step's saddles with the learned potential PET-MAD (95 atoms): 2,448 s on 16 vCPUs (AMD EPYC).", "rev-vdW-DF2 search for a saddle and its ends in our DFT code, with the learned potential PET-MAD choosing the steps, 2 runs (95 atoms): 630 to 804 s each on 16 vCPUs (AMD EPYC).", "rev-vdW-DF2 relaxation of a slab in our DFT code (90 atoms): 25 s on 16 vCPUs (AMD EPYC).", "rev-vdW-DF2 single point on a slab in our DFT code, with a search for lower electronic states, 3 runs (90 to 95 atoms): 59 to 470 s each on 16 vCPUs (AMD EPYC, Intel Xeon).", "r²SCAN+rVV10 single point on a slab in our DFT code, with a search for lower electronic states, 2 runs (90 to 95 atoms): 132 to 198 s each on 16 vCPUs (AMD EPYC).", "optB88-vdW single point on a slab in our DFT code, with a search for lower electronic states, 2 runs (90 to 95 atoms): 64 to 154 s each on 16 vCPUs (AMD EPYC, Intel Xeon).", "RPBE single point on a slab in our DFT code, with a search for lower electronic states, 2 runs (90 to 95 atoms): 37 to 38 s each on 16 vCPUs (AMD EPYC).", "searches for saddles and their ends with a learned potential, and not DFT (95 atoms): 47 s on one shared H100.", "rev-vdW-DF2 force constants of an adsorbate by finite differences in our DFT code (95 atoms): 492 s on 16 vCPUs (AMD EPYC)."]}